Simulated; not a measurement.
{"formula": "MgAl2Br8", "space_group": "C2/c", "property": "spin–orbit splittings at the band edges", "method": {"name": "r²SCAN with spin–orbit coupling", "program": "dft", "known_error": "In our tests on 11 semiconductors with no atom heavier than tellurium, r²SCAN's split-off energies were typically 5% under the measured ones (in Carrier and Wei, arXiv:cond-mat/0403409), while its gaps are usually too narrow, and its spin splittings have had only one test against measurement (Sakano et al., arXiv:1205.3005)."}, "notes": ["The bands, and so the gap, were made self-consistent with spin–orbit coupling, with no atom moved.", "The crystal has an inversion, which with time reversal keeps every level twofold, so no band's spins are split.", "Coordinates of k are in the reciprocal axes of the conventional cell.", "The remaining notes are on the crystal's structure and ground state.", "The gap of a halide in r²SCAN+rVV10 is typically 25 to 35% too narrow, by our tests."], "caution": "The crystal's structure or ground state is in some doubt; see the notes after the results.", "values": {"r²SCAN_gap_without_the_coupling_eV": 4.68, "r²SCAN_gap_with_the_coupling_eV": 4.6, "valence_top_at": "near k = (0, 0.17, 0)", "conduction_bottom_at": "Γ", "valence_spin_splitting_meV": 0, "valence_spin_splitting_coefficient_α_eV_Å": 0, "conduction_spin_splitting_meV": 0, "conduction_spin_splitting_coefficient_α_eV_Å": 0}, "structure": {"cell": {"a": 18.106, "b": 7.96, "c": 12.368, "beta": 131.67}, "sites": [["Mg", "4e", 0, -0.0073, 0.25], ["Al", "8f", 0.0881, 0.2547, 0.533], ["Br", "8f", 0.0729, 0.2327, 0.19], ["Br", "8f", 0.0898, 0.2547, 0.7239], ["Br", "8f", 0.1598, 0.0115, 0.5302], ["Br", "8f", 0.1661, 0.4887, 0.5514]], "relaxed_in": "r²SCAN+rVV10", "starting_structure": "a calculated one from the Alexandria database"}, "ground_state": {"method": "r²SCAN+rVV10", "program": "dft", "energy_above_hull_meV_per_atom": 0, "magnetic_order": "none"}, "notes_on_the_results": {"notes": ["Without the coupling, neither edge is a threefold level that lies clear of the other bands, so no split-off energy is given.", "The remaining notes are on the crystal's structure and ground state.", "The crystal's relaxation moved far from the starting structure."]}, "run_times": {"this_property": ["r²SCAN single point (22 atoms, 18 k-points): 7 s on 4 vCPUs (AMD EPYC).", "r²SCAN single point (22 atoms, 60 k-points): 19 s on 16 vCPUs (Intel Xeon).", "r²SCAN single point with band energies, 3 runs (22 atoms, 18 k-points): from 5 s (bands at 15 k-points) to 17 s (bands at 47 k-points) on 16 vCPUs, summing to 36 s.", "r²SCAN+SOC single point with band energies (22 atoms, 18 k-points, with a search for the band edges over many further k-points): 26 s on 16 vCPUs (Intel Xeon).", "Together these used 22 vCPU-minutes."]}}